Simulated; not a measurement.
{"formula": "Ba2YMoO6", "space_group": "C2/m", "property": "Bader charges", "method": {"name": "r²SCAN+U (U = 2.7 eV on Mo), with Bader's analysis of the density", "program": "our DFT code", "known_error": "In our tests on over 100 crystals, our DFT code's and VASP's mean charges of an element differed by 0.01 e in the median, and by about 0.3 e at most, in perchlorates, where our DFT code's match a calculation with all the electrons."}, "notes": ["Sites are numbered by element in the order of the structure's list, and are given only where an element's atoms differ by 0.05 e or more.", "A Bader charge is not an oxidation state: in a salt it's usually smaller, and in an alloy it also counts how the atoms share the space.", "Our own script averages the atoms' charges, and gives any maximum of the density on a bond between two like atoms of a non-metal or metalloid to those atoms.", "The remaining notes are on the crystal's structure and ground state.", "The gap in r²SCAN+U may be too narrow, but a U on Mo or W can also open a gap in a crystal that is really a metal.", "r²SCAN+U can choose the wrong magnetic order, or give one to a crystal that really has none.", "A U can give moments to a compound with one d electron that really has none, as it does the metal SrVO₃, and VO₂, whose ions really pair."], "values": {"mean_charges_e": {"Ba": 1.58, "Y": 2.2, "Mo": 2.67, "O": -1.34}, "charges_of_unlike_sites_e": {"O1": -1.36, "O2": -1.3, "O3": -1.35}, "mean_basin_volumes_Å3": {"Ba": 22.7, "Y": 11.8, "Mo": 9.2, "O": 13.7}}, "structure": {"cell": {"a": 8.292, "b": 8.491, "c": 5.916, "beta": 134.4}, "sites": [["Ba", "4g", 0, 0.2511, 0], ["Y", "2c", 0, 0, 0.5], ["Mo", "2d", 0, 0.5, 0.5], ["O", "4h", 0, 0.2623, 0.5], ["O", "4i", 0.2496, 0, 0.4581], ["O", "4i", 0.2837, 0, 0.025]], "relaxed_in": "r²SCAN+U (U = 2.7 eV on Mo)", "starting_structure": "a calculated one from the Alexandria database"}, "ground_state": {"method": "r²SCAN+U", "program": "our DFT code", "energy_above_hull_meV_per_atom": 0, "magnetic_order": "antiferromagnetic"}, "run_times": {"this_property": ["Our DFT code, r²SCAN+U single point with Bader charges (20 atoms, 180 k-points, spin-polarised): 66 s on 16 vCPUs (AMD EPYC)."]}}